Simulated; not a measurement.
{"formula": "Rb3Pb2Br2Cl5", "space_group": "I4/mmm", "property": "band gap", "method": {"name": "HSE06, without phonons or spin–orbit coupling, but for the values that name the coupling", "program": "dft", "known_error": "In our tests on ten halides of Tl or Pb, HSE06 without spin–orbit coupling missed the measured gap by 0.3 eV on average, either way."}, "notes": ["The change that spin–orbit coupling makes to the gap is from HSE06 made self-consistent with it.", "If this is a halide perovskite, its gap with the coupling is far too narrow: in our tests by 0.5 eV with germanium, and in static cubic cells by 1.1 to 2.1 with tin and 1.5 with lead.", "Coordinates of k are in the reciprocal axes of the conventional cell."], "structure": {"cell": {"a": 5.586, "c": 28.112}, "sites": [["Rb", "2a", 0, 0, 0], ["Rb", "4e", 0, 0, 0.1757], ["Pb", "4e", 0, 0, 0.3991], ["Br", "4e", 0, 0, 0.2946], ["Cl", "2b", 0, 0, 0.5], ["Cl", "8g", 0, 0.5, 0.0946]], "relaxed_in": "r²SCAN+rVV10", "starting_structure": "a calculated one from the Alexandria database"}, "values": {"band_gap_eV": 3.05, "gap_type": "direct", "valence_top_at": "zone-boundary point k = (0.5, 0.5, 0)", "conduction_bottom_at": "zone-boundary point k = (0.5, 0.5, 0)", "least_direct_gap_eV": 3.05, "band_gap_with_spin_orbit_eV": 2.02, "least_direct_gap_with_spin_orbit_eV": 2.02}, "ground_state": {"method": "r²SCAN+rVV10", "program": "dft", "energy_above_hull_meV_per_atom": 65, "band_gap_eV": 2.69, "band_gap_with_spin_orbit_eV": 1.68, "magnetic_order": "none"}, "run_times": {"this_property": ["HSE06 single point with band energies, 2 runs (12 atoms): 4 s (9 k-points, bands at 1 k-point) and 15 s (25 k-points, bands at 2 k-points) on 16 vCPUs.", "HSE06+SOC single point with band energies (12 atoms, 9 k-points, bands at 1 k-point): 34 s on 16 vCPUs (AMD EPYC).", "Together these used 14 vCPU-minutes."]}}